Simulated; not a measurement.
{"series": "Core levels after a step on several surfaces: EtSH replaces a surface OH with SEt, releasing H₂O", "what_changes": "the surface", "about": "These values are gathered from the members' own records, and the series may have further members that aren't given here. A pair of members is compared in the methods that have both. The methods disagree on it if two put it in opposite orders, each by more than any stated margin, and it's otherwise too close to tell if one is within that margin. Signs are counted likewise. A percentage is null where the mean size is within the margin. Agreement between methods doesn't show that they're right.", "quantities": [{"quantity": "S 2p3/2 binding energy from the clean face's vacuum level, in eV", "methods_and_checks": ["Plane-wave PAW DFT in VASP 6.6.1, as the difference of total energies with and without a core hole, corrected on a surface for the hole's periodic images. Each functional takes the same structure, which r²SCAN+rVV10 in our DFT code relaxed, mostly from a learned potential's proposal. Each element's binding energies are tied to one measured line, so the functionals' agreement on their size shows little, and it's their changes between members that test them. The runs have a frozen core, and on our test molecules r²SCAN's 2p shifts of Al, Si, P and S were on average 6 to 7% larger than all-electron PySCF's, by up to 0.6 eV, and some metals' were off by as large a share or more. A small shift whose initial- and final-state parts nearly cancel can be off by a larger one. A member with unlike atoms of an element gives the sort that its note names. Unless the quantity names an element, that atom can be of another element from one member to the next, as the one that binds comes first. Outside metals each face has its own zero, its vacuum level, so a change of binding energy between faces includes that of their potentials, and spectra wouldn't show it as it stands. Members can differ in their site and coverage, and their own records have the known errors."], "members": [{"member": "amorphous SiO₂ with 4.1 OH per nm²", "note": "2p3/2 of S in C2H5S, bonded to C, and to Si of the surface; its sort is unchecked against measurements", "r²SCAN": 168.36, "HSE06": 168.41, "PBEsol": 168.39}, {"member": "hydroxylated MgO(111), with 13.1 bridging OH per nm²", "note": "2p3/2 of S in C2H5S (which has no bond to the surface), bonded to C; its sort is unchecked against measurements", "r²SCAN": 164.04, "HSE06": 164.01, "PBEsol": 164.21}, {"member": "hydroxylated anatase TiO₂(001), with 4.7 terminal OH per nm²", "note": "2p3/2 of S in C2H5S, bonded to C, and to Ti of the surface; its sort is unchecked against measurements", "r²SCAN": 167.06, "HSE06": 167.12, "PBEsol": 167.14}, {"member": "hydroxylated bixbyite In₂O₃(111), with 3.4 bridging OH per nm²", "note": "2p3/2 of S in C2H5S, bonded to C, and to 2 In of the surface; its sort is unchecked against measurements", "r²SCAN": 166.12, "HSE06": 166.14, "PBEsol": 166.26}, {"member": "hydroxylated bixbyite Y₂O₃(111), with 3.1 bridging OH per nm²", "note": "2p3/2 of S in C2H5S, bonded to C, and to 3 Y of the surface; its sort is unchecked against measurements", "r²SCAN": 165.69, "HSE06": 165.71, "PBEsol": 165.81}, {"member": "hydroxylated hexagonal La₂O₃(0001), with 10.0 OH per nm²", "note": "2p3/2 of S in C2H5S, bonded to C, and to 2 La of the surface; its own record has a doubt; its sort is unchecked against measurements. Its energy was slow to settle, as La₂O₃'s is without a hole too.", "r²SCAN": 165.02, "HSE06": 165.05, "PBEsol": 165.16}, {"member": "hydroxylated monoclinic HfO₂(-111), with 2.3 terminal OH and 2.3 bridging OH per nm²", "note": "2p3/2 of S in C2H5S, bonded to C, and to 2 Hf of the surface; its sort is unchecked against measurements", "r²SCAN": 166.56, "HSE06": 166.61, "PBEsol": 166.67}, {"member": "hydroxylated monoclinic ZrO₂(-111), with 4.5 bridging OH per nm²", "note": "2p3/2 of S in C2H5S, bonded to C, and to 2 Zr of the surface; its sort is unchecked against measurements", "r²SCAN": 166.02, "HSE06": 166.07, "PBEsol": 166.16}, {"member": "hydroxylated wurtzite ZnO(0001), with 5.6 bridging OH per nm²", "note": "2p3/2 of S in C2H5S, bonded to C, and to 2 Zn of the surface; its own record has a doubt; its sort is unchecked against measurements", "r²SCAN": 165.4, "HSE06": 165.41, "PBEsol": 165.5}, {"member": "hydroxylated α-Al₂O₃(0001), with 15.3 bridging OH per nm²", "note": "2p3/2 of S in C2H5S, bonded to C, and to Al of the surface; its sort is unchecked against measurements", "r²SCAN": 165.31, "HSE06": 165.31, "PBEsol": 165.49}, {"member": "hydroxylated β-Ga₂O₃(010), with 5.8 terminal OH and 5.8 bridging OH per nm²", "note": "2p3/2 of S in C2H5S, bonded to C, and to Ga of the surface; its sort is unchecked against measurements", "r²SCAN": 166.82, "HSE06": 166.87, "PBEsol": 166.9}, {"member": "α-cristobalite SiO₂(101) with 4.9 single silanols per nm²", "note": "2p3/2 of S in C2H5S, bonded to C, and to Si of the surface; its sort is unchecked against measurements", "r²SCAN": 168.51, "HSE06": 168.55, "PBEsol": 168.55}], "agreement": {"margin": 0.1, "all methods": {"on_each_member's_sign": {"agree": 12, "disagree": 0}, "on_each_pair's_order": {"agree": 64, "disagree": 0, "too_close_to_tell": 2}}, "HSE06 against r²SCAN": {"on_each_member's_sign": {"agree": 12, "disagree": 0}, "on_each_pair's_order": {"agree": 64, "disagree": 0, "too_close_to_tell": 2}, "mean_difference": 0.0292, "mean_absolute_difference_as_percent_of_the_mean_size": 0.0, "mean_absolute_difference_in_changes_between_members_as_percent_of_their_mean_size": 1.9}, "PBEsol against r²SCAN": {"on_each_member's_sign": {"agree": 12, "disagree": 0}, "on_each_pair's_order": {"agree": 64, "disagree": 0, "too_close_to_tell": 2}, "mean_difference": 0.111, "mean_absolute_difference_as_percent_of_the_mean_size": 0.1, "mean_absolute_difference_in_changes_between_members_as_percent_of_their_mean_size": 3.6}}}, {"quantity": "C 1s binding energy from the clean face's vacuum level, in eV", "methods_and_checks": ["Plane-wave PAW DFT in VASP 6.6.1, as the difference of total energies with and without a core hole, corrected on a surface for the hole's periodic images. Each functional takes the same structure, which r²SCAN+rVV10 in our DFT code relaxed, mostly from a learned potential's proposal. Each element's binding energies are tied to one measured line, so the functionals' agreement on their size shows little, and it's their changes between members that test them. The runs have a frozen core, and on our test molecules r²SCAN's 2p shifts of Al, Si, P and S were on average 6 to 7% larger than all-electron PySCF's, by up to 0.6 eV, and some metals' were off by as large a share or more. A small shift whose initial- and final-state parts nearly cancel can be off by a larger one. A member with unlike atoms of an element gives the sort that its note names. Unless the quantity names an element, that atom can be of another element from one member to the next, as the one that binds comes first. Outside metals each face has its own zero, its vacuum level, so a change of binding energy between faces includes that of their potentials, and spectra wouldn't show it as it stands. Members can differ in their site and coverage, and their own records have the known errors."], "members": [{"member": "amorphous SiO₂ with 4.1 OH per nm²", "note": "1s of C in C2H5S, bonded to 2 H, C and S; its sort is unchecked against measurements", "r²SCAN": 291.19, "HSE06": 291.22, "PBEsol": 291.16}, {"member": "hydroxylated MgO(111), with 13.1 bridging OH per nm²", "note": "1s of C in C2H5S (which has no bond to the surface), bonded to 2 H, C and S; its sort is unchecked against measurements", "r²SCAN": 288.25, "HSE06": 288.24, "PBEsol": 288.27}, {"member": "hydroxylated anatase TiO₂(001), with 4.7 terminal OH per nm²", "note": "1s of C in C2H5S, bonded to 2 H, C and S; its sort is unchecked against measurements", "r²SCAN": 290.37, "HSE06": 290.41, "PBEsol": 290.34}, {"member": "hydroxylated bixbyite In₂O₃(111), with 3.4 bridging OH per nm²", "note": "1s of C in C2H5S, bonded to 2 H, C and S; its sort is unchecked against measurements", "r²SCAN": 289.63, "HSE06": 289.65, "PBEsol": 289.63}, {"member": "hydroxylated bixbyite Y₂O₃(111), with 3.1 bridging OH per nm²", "note": "1s of C in C2H5S, bonded to 2 H, C and S; its sort is unchecked against measurements", "r²SCAN": 289.67, "HSE06": 289.7, "PBEsol": 289.66}, {"member": "hydroxylated hexagonal La₂O₃(0001), with 10.0 OH per nm²", "note": "1s of C in C2H5S, bonded to 2 H, C and S; its own record has a doubt; its sort is unchecked against measurements. Its energy was slow to settle, as La₂O₃'s is without a hole too.", "r²SCAN": 289.31, "HSE06": 289.34, "PBEsol": 289.29}, {"member": "hydroxylated monoclinic HfO₂(-111), with 2.3 terminal OH and 2.3 bridging OH per nm²", "note": "1s of C in C2H5S, bonded to 2 H, C and S; its sort is unchecked against measurements", "r²SCAN": 289.7, "HSE06": 289.75, "PBEsol": 289.71}, {"member": "hydroxylated monoclinic ZrO₂(-111), with 4.5 bridging OH per nm²", "note": "1s of C in C2H5S, bonded to 2 H, C and S; its sort is unchecked against measurements", "r²SCAN": 289.35, "HSE06": 289.38, "PBEsol": 289.37}, {"member": "hydroxylated wurtzite ZnO(0001), with 5.6 bridging OH per nm²", "note": "1s of C in C2H5S, bonded to 2 H, C and S; its own record has a doubt; its sort is unchecked against measurements", "r²SCAN": 288.87, "HSE06": 288.92, "PBEsol": 288.85}, {"member": "hydroxylated α-Al₂O₃(0001), with 15.3 bridging OH per nm²", "note": "1s of C in C2H5S, bonded to 2 H, C and S; its sort is unchecked against measurements", "r²SCAN": 289.19, "HSE06": 289.19, "PBEsol": 289.22}, {"member": "hydroxylated β-Ga₂O₃(010), with 5.8 terminal OH and 5.8 bridging OH per nm²", "note": "1s of C in C2H5S, bonded to 2 H, C and S; its sort is unchecked against measurements", "r²SCAN": 290.19, "HSE06": 290.23, "PBEsol": 290.15}, {"member": "α-cristobalite SiO₂(101) with 4.9 single silanols per nm²", "note": "1s of C in C2H5S, bonded to 2 H, C and S; its sort is unchecked against measurements", "r²SCAN": 291.26, "HSE06": 291.3, "PBEsol": 291.23}], "agreement": {"margin": 0.1, "all methods": {"on_each_member's_sign": {"agree": 12, "disagree": 0}, "on_each_pair's_order": {"agree": 60, "disagree": 0, "too_close_to_tell": 6}}, "HSE06 against r²SCAN": {"on_each_member's_sign": {"agree": 12, "disagree": 0}, "on_each_pair's_order": {"agree": 61, "disagree": 0, "too_close_to_tell": 5}, "mean_difference": 0.0292, "mean_absolute_difference_as_percent_of_the_mean_size": 0.0, "mean_absolute_difference_in_changes_between_members_as_percent_of_their_mean_size": 2.0}, "PBEsol against r²SCAN": {"on_each_member's_sign": {"agree": 12, "disagree": 0}, "on_each_pair's_order": {"agree": 60, "disagree": 0, "too_close_to_tell": 6}, "mean_difference": -0.00833, "mean_absolute_difference_as_percent_of_the_mean_size": 0.0, "mean_absolute_difference_in_changes_between_members_as_percent_of_their_mean_size": 2.7}}}, {"quantity": "shift from the substrate's own line, of a surface atom that the species has changed, in eV", "methods_and_checks": ["Plane-wave PAW DFT in VASP 6.6.1, as the difference of total energies with and without a core hole, corrected on a surface for the hole's periodic images. Each functional takes the same structure, which r²SCAN+rVV10 in our DFT code relaxed, mostly from a learned potential's proposal. Each element's binding energies are tied to one measured line, so the functionals' agreement on their size shows little, and it's their changes between members that test them. The runs have a frozen core, and on our test molecules r²SCAN's 2p shifts of Al, Si, P and S were on average 6 to 7% larger than all-electron PySCF's, by up to 0.6 eV, and some metals' were off by as large a share or more. A small shift whose initial- and final-state parts nearly cancel can be off by a larger one. A member with unlike atoms of an element gives the sort that its note names. Unless the quantity names an element, that atom can be of another element from one member to the next, as the one that binds comes first. Outside metals each face has its own zero, its vacuum level, so a change of binding energy between faces includes that of their potentials, and spectra wouldn't show it as it stands. Members can differ in their site and coverage, and their own records have the known errors."], "members": [{"member": "amorphous SiO₂ with 4.1 OH per nm²", "note": "2p3/2 of surface Si bonded to 3 O, and to S of the species; its sort is unchecked against measurements", "r²SCAN": -0.49, "HSE06": -0.48, "PBEsol": -0.44}, {"member": "hydroxylated MgO(111), with 13.1 bridging OH per nm²", "note": "2p3/2 of surface Mg bonded to 5 O; its sort is unchecked against measurements", "r²SCAN": 0.2, "HSE06": 0.2, "PBEsol": 0.18}, {"member": "hydroxylated anatase TiO₂(001), with 4.7 terminal OH per nm²", "note": "2p3/2 of surface Ti bonded to 4 O, and to S of the species; its sort is unchecked against measurements", "r²SCAN": -0.7, "HSE06": -0.89, "PBEsol": -0.63}, {"member": "hydroxylated bixbyite In₂O₃(111), with 3.4 bridging OH per nm²", "note": "3d5/2 of surface In bonded to 5 O, and to S of the species; its sort is unchecked against measurements", "r²SCAN": 0.14, "HSE06": 0.13, "PBEsol": 0.13}, {"member": "hydroxylated bixbyite Y₂O₃(111), with 3.1 bridging OH per nm²", "note": "3d5/2 of surface Y bonded to 5 O, and to S of the species; its sort is unchecked against measurements", "r²SCAN": 0.24, "HSE06": 0.25, "PBEsol": 0.2}, {"member": "hydroxylated monoclinic HfO₂(-111), with 2.3 terminal OH and 2.3 bridging OH per nm²", "note": "4f7/2 of surface Hf bonded to 6 O, and to S of the species; its sort is unchecked against measurements", "r²SCAN": -0.03, "HSE06": -0.02, "PBEsol": -0.03}, {"member": "hydroxylated monoclinic ZrO₂(-111), with 4.5 bridging OH per nm²", "note": "3d5/2 of surface Zr bonded to 6 O, and to S of the species; its sort is unchecked against measurements", "r²SCAN": -0.11, "HSE06": -0.11, "PBEsol": -0.1}, {"member": "hydroxylated wurtzite ZnO(0001), with 5.6 bridging OH per nm²", "note": "2p3/2 of surface Zn bonded to 3 O, and to S of the species; its own record has a doubt; its sort is unchecked against measurements. Its polar slab has a field that, by a PBEsol test of one ending, lowers the top's lines against the substrate's own by roughly 0.2 eV, which can be most of a shift.", "r²SCAN": 0.35, "HSE06": 0.41, "PBEsol": 0.31}, {"member": "hydroxylated α-Al₂O₃(0001), with 15.3 bridging OH per nm²", "note": "2p3/2 of surface Al bonded to 5 O, and to S of the species; its sort is unchecked against measurements", "r²SCAN": 0.19, "HSE06": 0.22, "PBEsol": 0.2}, {"member": "hydroxylated β-Ga₂O₃(010), with 5.8 terminal OH and 5.8 bridging OH per nm²", "note": "2p3/2 of surface Ga bonded to 4 O, and to S of the species; its sort is unchecked against measurements", "r²SCAN": 0.02, "HSE06": -0.01, "PBEsol": 0.03}, {"member": "α-cristobalite SiO₂(101) with 4.9 single silanols per nm²", "note": "2p3/2 of surface Si bonded to 3 O, and to S of the species; its sort is unchecked against measurements", "r²SCAN": -0.29, "HSE06": -0.28, "PBEsol": -0.26}], "agreement": {"margin": 0.1, "all methods": {"on_each_member's_sign": {"agree": 8, "disagree": 0, "too_close_to_tell": 3}, "on_each_pair's_order": {"agree": 45, "disagree": 0, "too_close_to_tell": 10}}, "HSE06 against r²SCAN": {"on_each_member's_sign": {"agree": 9, "disagree": 0, "too_close_to_tell": 2}, "on_each_pair's_order": {"agree": 46, "disagree": 0, "too_close_to_tell": 9}, "mean_difference": -0.00909, "mean_absolute_difference_as_percent_of_the_mean_size": 13.0, "mean_absolute_difference_in_changes_between_members_as_percent_of_their_mean_size": 15.2}, "PBEsol against r²SCAN": {"on_each_member's_sign": {"agree": 8, "disagree": 0, "too_close_to_tell": 3}, "on_each_pair's_order": {"agree": 46, "disagree": 0, "too_close_to_tell": 9}, "mean_difference": 0.00636, "mean_absolute_difference_as_percent_of_the_mean_size": 10.5, "mean_absolute_difference_in_changes_between_members_as_percent_of_their_mean_size": 10.7}}}]}